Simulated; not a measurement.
{"formula": "Na3Sb(BO3)(PO4)", "space_group": "P2_1/m", "property": "orbital make-up of the electronic states", "method": {"name": "r²SCAN, with Löwdin's projections of the states", "program": "our DFT code", "known_error": "In our tests on 61 crystals, our DFT code and VASP agreed within 0.05 eV on a centre and 1 point on a share nine times in ten, but another choice of orbitals often changes a share by 10 to 60% of itself, and typically moves a centre by 0.1 eV, or by 0.3 for an early metal's d and 0.7 for a metal's p."}, "notes": ["Our DFT code projects the states on free atoms' orbitals, made orthogonal by Löwdin's method, and our own script averages over energy, so counts and shares are approximate.", "A shell's centre is the mean energy of the middle 80% of its filled states, over all its element's atoms, and its marks are the means around their 10% and 90% points. Its count includes its share of the bonds, so a formally empty shell has one too.", "What a shell has below the lowest energy that is counted, as in the 2s bands of N, O and F, is left out, so its count can be short.", "Energies are from the valence-band top, and states are counted down to −12 eV, or −17 for Sb 5s. A shell may have gaps between its marks, so its centre is a mean and needn't be a level. Weight in a distant band can pull a mark far out, and the centre too.", "The shares of the highest filled and the lowest empty state are means over any states that are degenerate with them. Those within 0.3 eV can differ, since a flatter band nearby can outweigh that state.", "These states are calculated without spin–orbit coupling, which would split Sb 5p.", "The remaining notes are on the crystal's structure and ground state.", "The gap in r²SCAN is typically 20 to 30% too narrow, by our tests."], "caution": "Some of these results are doubtful; see the notes after them.", "values": {"filled_shells": {"Sb 5s": {"electrons_per_atom": 1.6, "centre_eV": -6.19, "lower_mark_eV": -9.9, "upper_mark_eV": -0.3}, "Sb 5p": {"electrons_per_atom": 1.5, "centre_eV": -4.13, "lower_mark_eV": -7.3, "upper_mark_eV": -0.6}, "B 2p": {"electrons_per_atom": 1.1, "centre_eV": -4.37, "lower_mark_eV": -5.7, "upper_mark_eV": -2.9}, "P 3p": {"electrons_per_atom": 1.1, "centre_eV": -5.74, "lower_mark_eV": -7.4, "upper_mark_eV": -3.6}, "O 2p": {"electrons_per_atom": 5.1, "centre_eV": -3.32, "lower_mark_eV": -6.6, "upper_mark_eV": -1.2}}, "shares_within_0.3_eV_of_the_valence_band_top_percent": {"O 2p": 68, "Sb 5s": 18, "Sb 5p": 10, "the rest": 4}, "shares_within_0.3_eV_of_the_conduction_band_bottom_percent": {"Sb 5p": 20, "O 2p": 7, "B 2p": 1, "the rest": 72}, "shares_of_the_highest_filled_state_percent": {"O 2p": 65, "Sb 5s": 22, "Sb 5p": 11, "the rest": 2}, "shares_of_the_lowest_empty_state_percent": {"Sb 5p": 18, "O 2p": 6, "B 2p": 1, "the rest": 75}}, "structure": {"cell": {"a": 5.423, "b": 6.765, "c": 9.357, "beta": 94.45}, "sites": [["Na", "2e", 0.2198, 0.25, 0.4376], ["Na", "4f", 0.2639, 0.5064, 0.7414], ["Sb", "2e", 0.7936, 0.25, 0.8506], ["B", "2e", 0.7539, 0.25, 0.5707], ["P", "2e", 0.2515, 0.25, 0.1054], ["O", "2e", 0.1744, 0.25, 0.9408], ["O", "2e", 0.5381, 0.25, 0.6426], ["O", "2e", 0.5287, 0.25, 0.1298], ["O", "2e", 0.7736, 0.25, 0.4304], ["O", "2e", 0.9698, 0.25, 0.6686], ["O", "4f", 0.1351, 0.0703, 0.1792]], "relaxed_in": "r²SCAN", "starting_structure": "a calculated one from the Materials Project"}, "ground_state": {"method": "r²SCAN", "program": "our DFT code", "energy_above_hull_meV_per_atom": 51, "magnetic_order": "none"}, "notes_on_the_results": {"notes": ["The rest of the states lies in shells that aren't named, such as most elements' outer s, or in no orbital, as between the atoms. At the conduction-band bottom it is so large that the named shells are a poor description. Most metals' empty p shells aren't projected on, so their neighbours' counts and shares take in part of that weight."]}, "run_times": {"this_property": ["Our DFT code, r²SCAN single point with density of states (26 atoms, 60 k-points, 480-point k-mesh for the density of states): 53 s on 16 vCPUs (Intel Xeon)."]}}